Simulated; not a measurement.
{"formula": "LiVO2", "space_group": "R-3m", "property": "sound speeds, the Debye temperature, and rough estimates of the thermal conductivity", "method": {"name": "Christoffel's equation for sound, starting from the crystal as relaxed in r²SCAN+rVV10", "program": "dft", "run_in": "r²SCAN+rVV10", "by_quantity": ["Debye temperature, longitudinal speed of sound, transverse speed of sound: r²SCAN+rVV10, from the elastic constants"], "in_general": "The elastic constants, from strained cells in the ground state's own method, give the speeds and the Debye temperature. Cahill's model gives the conductivity of a glass, and Slack's formula a rough one for the crystal, with no scattering calculated and the anharmonicity guessed from Poisson's ratio. In our test on 51 measured crystals, with r²SCAN's elastic constants, Slack's was typically off by a factor of 2.6, either way. The ground state's own program gives the stresses. Our own scripts fit the elastic constants to them, and apply the published formulas."}, "structure": {"cell": {"a": 2.881, "c": 14.511}, "sites": [["Li", "3a", 0, 0, 0], ["V", "3b", 0, 0, 0.5], ["O", "6c", 0, 0, 0.2449]], "relaxed_in": "r²SCAN+rVV10", "starting_structure": "a calculated one from the Materials Project"}, "values": {"longitudinal_sound_speed_of_a_polycrystal_in_km/s": 7.69, "shear_sound_speed_of_a_polycrystal_in_km/s": 4.55, "Debye_mean_of_the_sound_speeds_in_km/s": 5.0, "highest_sound_speed_in_any_direction_in_km/s": 8.33, "lowest_sound_speed_in_any_direction_in_km/s": 3.88, "acoustic_impedance_of_a_polycrystal_in_MRayl": 33.0, "Debye_temperature_from_the_elastic_constants_in_K": 724, "least_lattice_thermal_conductivity_at_300_K_by_Cahill's_model_in_W/(m_K)": 1.61, "lattice_thermal_conductivity_at_300_K_by_Slack's_formula_in_W/(m_K)": 37.7}, "notes_on_the_results": {"notes": ["Sound, from the elastic constants by the DFT code's r²SCAN+rVV10: in a polycrystal 7.69 km/s lengthwise and 4.55 in shear, from a bulk modulus of 135 GPa, a shear modulus of 88.8 GPa and a density of 4.29 g/cm³. Its acoustic impedance is 33.0 MRayl.", "The three waves' speeds in km/s are 8.31, 5.11 and 3.88 along a; 7.61, 3.94 and 3.94 along c. Over all directions they range from 3.88 to 8.33.", "Debye temperature: 724 K, from a mean speed of 5.00 km/s, which is over the single crystal's directions and weights the slowest waves most.", "Cahill's model gives 1.61 W/(m K) at 300 K for the conductivity that its lattice would have as a glass, which is roughly the least that it could have.", "Slack's formula gives 38 W/(m K) at 300 K, for 4 atoms in the primitive cell and a Grüneisen parameter of 1.41, which is only guessed from Poisson's ratio, 0.23. No scattering of phonons was calculated."]}, "run_times": {"this_calculation": ["r²SCAN+rVV10 relaxation in a fixed cell for the elastic constants, 9 runs (8 atoms, 4,368 k-points, spin-polarised): from 85 s (2 steps) to 11 min (5 steps) on 16 vCPUs, summing to 59 min."]}}